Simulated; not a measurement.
{"formula": "Ce2NpN2Se2", "space_group": "C2/m", "property": "magnetic ground state among collinear orders", "method": {"name": "r²SCAN", "program": "dft", "known_error": "On compounds of Ce, Yb and the actinides in our tests, it told rightly whether a magnet has a net moment or is an antiferromagnet in 29 of 41, and gave moments to 30 of 43 that have no magnetic order."}, "notes": ["The moments are spins alone, and a site's is that within a sphere whose radius is about 0.4 of its atom's shortest bond.", "The values with spin–orbit coupling rest on a further run, with no atom moved and the spins started along c. All the others leave it out. A small change in Ce's spin doesn't show that the coupling matters little.", "The polarisation is averaged over about 0.1 eV.", "r²SCAN leaves the 4f electron of trivalent Ce at the Fermi level, which can make an insulator a metal. A partly filled 4f shell has several states in r²SCAN, and a calculation can end in one that is up to 0.1 eV per atom above the lowest.", "A partly filled 5f shell has several states in r²SCAN, and a calculation can end in one that is up to 0.1 eV per atom above the lowest, with another gap and another ranking of the magnetic orders. In our tests, r²SCAN's volumes for metals with moments on uranium, plutonium or americium ran from 6% too small to 15% too large.", "The moments on neptunium are the spins alone, without the orbital moment, which opposes the spin and is usually as large or larger. The real moments on neptunium, and their order, may be quite different, and in many such metals they vanish.", "r²SCAN can give a metal moments that are too large, or that the real one lacks, and can choose the wrong order.", "The moment on Ce is the spin alone, without the orbital moment, which opposes the spin and is usually larger."], "caution": "Some of these results are doubtful; see the notes after them.", "structure": {"cell": {"a": 12.311, "b": 3.984, "c": 7.327, "beta": 121.74}, "sites": [["Ce", "4i", 0.1915, 0, 0.7478], ["Np", "2a", 0, 0, 0], ["N", "4i", 0.1894, 0, 0.0755], ["Se", "4i", 0.4309, 0, 0.6622]], "relaxed_in": "r²SCAN", "starting_structure": "a calculated one from the Alexandria database"}, "values": {"magnetic_order": "ferromagnetic", "kind_of_order_is_decided_in_this_method": false, "net_moment_μB_per_formula_unit": 5.0, "magnetisation_T": 0.38, "site_moments_μB": {"Ce": 0.91, "Np": 2.48, "N": -0.12}, "spin_polarisation_at_fermi_level_percent": 100, "whole_band_gap_of_the_insulating_spin_eV": 2.08, "with_spin_orbit": {"sizes_of_spin_moments_μB": {"Ce": 0.9, "Np": 2.33}, "net_spin_moment_μB_per_formula_unit": 4.85}, "without_it_on_the_same_k_points": {"sizes_of_spin_moments_μB": {"Ce": 0.91, "Np": 2.48}, "net_spin_moment_μB_per_formula_unit": 5.0}, "list_of_orders": [{"order": "parallel spins", "energy_meV_per_magnetic_atom": 0}, {"order": "spins opposed in none of the Np–Np pairs at 3.98 Å, all at 6.47 Å, none at 6.94 Å and all of the Ce–Ce pairs at 3.75 Å", "energy_meV_per_magnetic_atom": 3.4}, {"order": "spins opposed in none of the Np–Np pairs at 3.98 Å, none at 6.47 Å, all at 6.94 Å and none of the Ce–Ce pairs at 3.75 Å", "energy_meV_per_magnetic_atom": 4.3}, {"order": "spins opposed in all of the Np–Np pairs at 3.98 Å, half at 6.47 Å, half at 6.94 Å and half of the Ce–Ce pairs at 3.75 Å", "energy_meV_per_magnetic_atom": 11.9}, {"order": "Ce opposed to Np", "energy_meV_per_magnetic_atom": 13.5}]}, "ground_state": {"method": "r²SCAN", "program": "dft", "energy_above_hull_meV_per_atom": 0}, "notes_on_the_results": {"notes": ["By their coarse meshes of k-points, the list's energies can be several meV off.", "The magnetic order is undecided, since the lowest states are too close to rank with confidence. One of them has opposed spins and no net moment, and the values are for another.", "This is the lowest state found from 15 collinear starts. The list's distances and energies, per Ce or Np atom, are from rougher runs with fewer k-points, on the structure relaxed from parallel spins. With the full k-points, and relaxed only where that promised a gain, the best other state lies 3.2 meV per Ce or Np atom higher. The list leaves out further states, from +4.7 up.", "It is a half-metal, with its gap in the minority spin. DFT can miss strong correlation in the 5f bands of neptunium, so the real states at the Fermi level may be quite different.", "The ground state's bands, in r²SCAN, touch or overlap only slightly, and that functional can close a real gap."]}}